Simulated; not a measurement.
{"formula": "NaAg4F5", "space_group": "I4/m", "property": "orbital make-up of the electronic states", "method": {"name": "r²SCAN, with Löwdin's projections of the states", "program": "our DFT code", "known_error": "In our tests on 61 crystals, our DFT code and VASP agreed within 0.05 eV on a centre and 1 point on a share nine times in ten, but another choice of orbitals often changes a share by 10 to 60% of itself, and typically moves a centre by 0.1 eV, or by 0.3 for an early metal's d and 0.7 for a metal's p."}, "notes": ["Our DFT code projects the states on free atoms' orbitals, made orthogonal by Löwdin's method, and our own script averages over energy, so counts and shares are approximate.", "A shell's centre is the mean energy of the middle 80% of its filled states, over all its element's atoms, and its marks are the means around their 10% and 90% points. Its count includes its share of the bonds, so a formally empty shell has one too.", "What a shell has below the lowest energy that is counted, as in the 2s bands of N, O and F, is left out, so its count can be short.", "Energies are from the valence-band top, and states are counted down to −12 eV. A shell may have gaps between its marks, so its centre is a mean and needn't be a level. Weight in a distant band can pull a mark far out, and the centre too.", "The shares of the highest filled and the lowest empty state are means over any states that are degenerate with them. Those within 0.3 eV can differ, since a flatter band nearby can outweigh that state.", "The remaining notes are on the crystal's structure and ground state.", "r²SCAN puts Cu's and Ag's filled d levels too high, so such a compound's gap is typically 1 to 2 eV too narrow, and can close."], "caution": "Some of these results are doubtful; see the notes after them.", "structure": {"cell": {"a": 7.597, "c": 4.75}, "sites": [["Na", "2a", 0, 0, 0], ["Ag", "8h", 0.1784, 0.4427, 0], ["F", "2b", 0, 0, 0.5], ["F", "8h", 0.1434, 0.7448, 0]], "relaxed_in": "r²SCAN", "starting_structure": "a calculated one from the Alexandria database"}, "values": {"filled_shells": {"Ag 4d": {"electrons_per_atom": 9.9, "centre_eV": -1.45, "lower_mark_eV": -3.6, "upper_mark_eV": -0.3}, "F 2p": {"electrons_per_atom": 5.7, "centre_eV": -3.39, "lower_mark_eV": -4.6, "upper_mark_eV": -0.8}}, "shares_within_0.3_eV_of_the_valence_band_top_percent": {"Ag 4d": 69, "F 2p": 30, "the rest": 1}, "shares_within_0.3_eV_of_the_conduction_band_bottom_percent": {"Ag 4d": 21, "F 2p": 13, "the rest": 66}, "shares_of_the_highest_filled_state_percent": {"Ag 4d": 69, "F 2p": 30, "the rest": 1}, "shares_of_the_lowest_empty_state_percent": {"Ag 4d": 26, "F 2p": 11, "the rest": 63}}, "ground_state": {"method": "r²SCAN", "program": "our DFT code", "energy_above_hull_meV_per_atom": 7, "magnetic_order": "none"}, "notes_on_the_results": {"notes": ["The rest of the states lies in shells that aren't named, such as most elements' outer s, or in no orbital, as between the atoms. At the conduction-band bottom it is so large that the named shells are a poor description. Most metals' empty p shells aren't projected on, so their neighbours' counts and shares take in part of that weight."]}, "run_times": {"this_property": ["Our DFT code, r²SCAN single point with density of states (10 atoms, 7×7×7 k-mesh, 14×14×14 k-mesh for the density of states): 24 s on 16 vCPUs (Intel Xeon)."]}}